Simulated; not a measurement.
{"formula": "UO2(O2)·4H2O", "space_group": "C2/c", "property": "effective masses", "method": {"name": "r²SCAN+rVV10 without spin–orbit coupling or phonons, as the bare bands' conductivity masses, averaged over each edge's carriers at 300 K", "program": "The DFT code and BoltzTraP2 26.3.1"}, "notes": ["A carrier's mass is the harmonic mean over directions.", "The distance to the next band is the least at one k-point, among the states within 0.1 eV of the edge.", "A density-of-states mass gives the effective density of states at 300 K, and can lie under the conductivity mass where a band isn't parabolic.", "Values are capped at 50 mₑ. A heavier mass is only rough, and the interpolation's noise can make it far too light.", "In reality an actinide's 5f bands are much changed by spin–orbit coupling and by correlation, which are left out, so the figures for any edge that is made of them are only a rough guide.", "Coordinates of k are in the reciprocal axes of the conventional cell.", "The remaining notes are on the crystal's structure and ground state.", "Where empty 5f levels set the gap, that in r²SCAN+rVV10 can be far narrower than a hybrid functional's, and we haven't tested it against measurement.", "With spin–orbit coupling a gap in r²SCAN+rVV10 is usually too narrow, so it needn't be nearer the real one than the gap without."], "caution": "Some of these results are doubtful; see the notes after them.", "values": {"electron_mass_mₑ": 15, "electron_masses_by_direction_mₑ": {"along c": 5.1, "normal to the bc plane": "over 50", "along b": "over 50"}, "electron_density_of_states_mass_mₑ": 22, "effective_density_of_conduction_states_at_300_K_per_cm3": 2.7e+21, "conduction_bottom_at": "zone-boundary point k = (0.5, 0.5, 0)", "distance_to_the_next_conduction_band_eV": 0.0, "hole_mass_mₑ": 24, "hole_masses_by_direction_mₑ": {"along c": 8.6, "along b": "over 50", "normal to the bc plane": "over 50"}, "hole_density_of_states_mass_mₑ": 21, "effective_density_of_valence_states_at_300_K_per_cm3": 2.5e+21, "valence_top_at": "zone-boundary point k = (0.5, 0.5, 0)", "distance_to_the_next_valence_band_eV": 0.0}, "structure": {"cell": {"a": 13.683, "b": 6.575, "c": 8.521, "beta": 123.87}, "sites": [["U", "4a", 0, 0, 0], ["O", "8f", 0.0167, 0.2564, 0.086], ["O", "8f", 0.0634, 0.1186, 0.8063], ["O", "8f", 0.1589, 0.4884, 0.955], ["O", "8f", 0.2084, 0.0621, 0.674], ["H", "8f", 0.0971, 0.4161, 0.4305], ["H", "8f", 0.1187, 0.3596, 0.8945], ["H", "8f", 0.2406, 0.4548, 0.3739], ["H", "8f", 0.2408, 0.4566, 0.1871]], "relaxed_in": "r²SCAN+rVV10", "starting_structure": "a calculated one from the Materials Project"}, "ground_state": {"method": "r²SCAN+rVV10", "program": "dft", "energy_above_hull_meV_per_atom": 18, "magnetic_order": "none"}, "notes_on_the_results": {"notes": ["Electrons, whose edge lies at the zone-boundary point k = (0.5, 0.5, 0): 5.09 mₑ along c, over 8200 normal to the bc plane and over 8200 along b, with a harmonic mean of 15.2. Their density-of-states mass, with all bands and valleys, is 22.5 mₑ. At the edge's own wavevector, the next band lies 0.08 eV higher. Among the states within 0.1 eV of the edge, that vertical distance falls to zero.", "Holes, whose edge lies at the zone-boundary point k = (0.5, 0.5, 0): 8.57 mₑ along c, 150 along b and 410 normal to the bc plane, with a harmonic mean of 23.8. Their density-of-states mass, with all bands and valleys, is 21.4 mₑ. At the edge's own wavevector, the next band lies 0.18 eV lower. Among the states within 0.1 eV of the edge, that vertical distance falls to zero.", "With spin–orbit coupling the conduction bottom is at Γ, so the electrons' masses may differ from these."], "on_the_method": {"known_error": "We have no test on bands as narrow as its electrons' and holes', whose masses depend strongly on the functional, and whose real carriers often hop as small polarons."}}, "run_times": {"this_property": ["r²SCAN+rVV10 single point with band energies, 6 runs (34 atoms, 36 k-points): from 13 s (bands at 2 k-points) to 37 s (bands at 320 k-points) on 16 vCPUs (AMD EPYC), summing to 2.6 min.", "BoltzTraP2, band interpolation and Boltzmann transport (34 atoms, 8 bands, 334 irreducible k-points): 6 s on 4 vCPUs (AMD EPYC).", "Together these used 42 vCPU-minutes."]}}